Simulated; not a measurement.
{"formula": "Gd3Pt2Tl3", "space_group": "P-62m", "property": "Bader charges", "method": {"name": "r²SCAN, with Bader's analysis of the density", "program": "our DFT code", "known_error": "In our tests on over 100 crystals, our DFT code's and VASP's mean charges of an element differed by 0.01 e in the median, and by about 0.3 e at most, in perchlorates, where our DFT code's match a calculation with all the electrons."}, "notes": ["A Bader charge is not an oxidation state: in a salt it's usually smaller, and in an alloy it also counts how the atoms share the space.", "Our own script averages the atoms' charges, and gives any maximum of the density on a bond between two like atoms of a non-metal or metalloid to those atoms.", "Electrons between the atoms, as in an electride, count as an atom's unless the density has a maximum there.", "The values leave out spin–orbit coupling.", "The remaining notes are on the crystal's structure and ground state.", "r²SCAN can choose the wrong magnetic order in a metal."], "caution": "The crystal's structure or ground state is in some doubt; see the notes after the results.", "values": {"mean_charges_e": {"Gd": 1.57, "Pt": -1.56, "Tl": -0.53}, "mean_basin_volumes_Å3": {"Gd": 17.8, "Pt": 26.8, "Tl": 29.1}}, "structure": {"cell": {"a": 7.819, "c": 3.674}, "sites": [["Gd", "3f", 0.42, 0, 0], ["Pt", "2d", "1/3", "2/3", 0.5], ["Tl", "3g", 0.7659, 0, 0.5]], "relaxed_in": "r²SCAN", "starting_structure": "a calculated one from the Alexandria database"}, "ground_state": {"method": "r²SCAN", "program": "our DFT code", "energy_above_hull_meV_per_atom": 0, "magnetic_order": "antiferromagnetic"}, "notes_on_the_results": {"notes": ["The remaining notes are on the crystal's structure and ground state.", "A non-collinear magnetic order, of which none was calculated, is likely to be lower."]}, "run_times": {"this_property": ["Our DFT code, r²SCAN single point with Bader charges (16 atoms, 512 k-points, spin-polarised): 3.7 min on 16 vCPUs (Intel Xeon)."]}}